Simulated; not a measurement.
{"formula": "La6Ge3N2", "space_group": "I4/mmm", "property": "electric field gradients and quadrupole couplings", "method": {"name": "r²SCAN", "program": "dft", "known_error": "In our tests on 74 crystals, 83 quadrupole couplings of various elements lay typically 10% from the measured ones, and within 25% four times in five, though small ones can be far off."}, "notes": ["The gradients are for atoms at rest. Vzz is the tensor's principal value of largest size. A coupling is the size of eQVzz/h, for the isotope's tabulated quadrupole moment Q (Stone, IAEA, INDC(NDS)-0833, 2021). A site's number counts its element's sites in the structure's order.", "At La1, La2, Ge1 and Ge2, a coarser mesh of k-points may change the gradient by up to a quarter, or by 0.04 × 10²¹ V/m² where it is small."], "caution": "The crystal's structure or ground state is in some doubt; see the notes after the results.", "structure": {"cell": {"a": 4.899, "c": 25.032}, "sites": [["La", "4e", 0, 0, 0.3006], ["La", "8g", 0, 0.5, 0.0841], ["Ge", "2a", 0, 0, 0], ["Ge", "4e", 0, 0, 0.1729], ["N", "4e", 0, 0, 0.3936]], "relaxed_in": "r²SCAN", "starting_structure": "a calculated one from the Alexandria database"}, "values": {"sites": {"La1": {"Vzz_1e21_V_per_m2": -21.0, "asymmetry": 0.0, "isotope": "139La", "quadrupole_coupling_size_MHz": 105, "highest_NQR_line_MHz": 22.4}, "La2": {"Vzz_1e21_V_per_m2": -16.0, "asymmetry": 0.62, "isotope": "139La", "quadrupole_coupling_size_MHz": 79.8, "highest_NQR_line_MHz": 16.4}, "Ge1": {"Vzz_1e21_V_per_m2": -0.35, "asymmetry": 0.0, "isotope": "73Ge", "quadrupole_coupling_size_MHz": 1.66, "highest_NQR_line_MHz": 0.276}, "Ge2": {"Vzz_1e21_V_per_m2": -2.89, "asymmetry": 0.0, "isotope": "73Ge", "quadrupole_coupling_size_MHz": 13.7, "highest_NQR_line_MHz": 2.28}, "N": {"Vzz_1e21_V_per_m2": -0.19, "asymmetry": 0.0, "Vzz_axis": "along c (towards a neighbouring La)", "isotope": "14N", "quadrupole_coupling_size_MHz": 0.094, "highest_NQR_line_MHz": 0.07}}}, "ground_state": {"method": "r²SCAN", "program": "dft", "energy_above_hull_meV_per_atom": 38, "magnetic_order": "none"}, "notes_on_the_results": {"notes": ["By Löwdin's projections, N's p orbital along the axis of Vzz holds 1.38 electrons, and the two across it 1.36 each on average. These counts move charge from anions to cations, so they compare only between sites with like neighbours, and to about 0.03 electron. In our tests an imbalance of under 0.2 electron followed the gradient poorly.", "The remaining notes are on the crystal's structure and ground state.", "The ground state's bands, in r²SCAN, touch or overlap only slightly, and that functional can close a real gap."]}, "run_times": {"this_property": ["r²SCAN single point with electric field gradients (11 atoms, 675 k-points): 10 s on 16 vCPUs (AMD EPYC).", "r²SCAN single point with electric field gradients (11 atoms, 288 k-points): 22 s on 4 vCPUs (AMD EPYC).", "r²SCAN single point (11 atoms, 288 k-points): 39 s on 4 vCPUs (AMD EPYC).", "Together these used 6.7 vCPU-minutes."]}}